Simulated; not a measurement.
{"film": "amorphous In–Zn oxide (In:Zn = 5:1)", "defect": "one F in place of an O", "series": "F atoms in place of O in amorphous In–Zn oxide (In:Zn = 5:1), from site to site", "method": "Plane-wave PAW DFT in our DFT code, at the one k-point (¼, ¼, ¼) and at the film's own fixed lattice. r²SCAN found the structures, with the middle of a smooth cutoff at 330 eV in the searches and then at 540 eV. HSE06, DD-PBE0 and HISS are single points at those structures, at 510 eV. DD-PBE0 has 1/ε∞ = 0.244 of exact exchange, by the film's calculated ε∞, and HISS is a double range-separated hybrid. An even number of electrons was relaxed without spin, and then tested for a lower magnetic state in r²SCAN, but not in the hybrids. \"HSE06, relaxed\" is no single point, but has each structure converged again in HSE06. At each charge DFT relaxed starting structures about the site. Where a first round of those gave a form of the wanted sort, with an even number of electrons, a learned potential proposed more. The lowest form of that sort was taken, which needn't be the lowest in the cell. Where hops were searched, it then settled, step by step, into any lower minimum that it reaches with its charge kept, either over less than 0.2 eV or, if that minimum is no hop away, by a way no higher than its lowest hop. The film wasn't annealed about it. At +1 it's the ion F⁻ at the chosen O's site, or within 2.5 Å of it. At −1, r²SCAN searched for a form that traps two further electrons on metals, of which one lies within 4.2 Å of that site or of the ion. Where there is none, or the level (+1/−1) lies over the conduction edge, it's a shallow donor as far as this search shows, and any such trap is at most metastable. Its starts had the ion at or beside its site, so that form and level are for an ion that has had no time to diffuse away. Parting into a neutral vacancy and a distant ion is often lower, and is estimated apart, where both were calculated. That adds the vacancy's formation energy to that of the added ion that is its cell's lowest in r²SCAN, with no interaction or barrier. Charge 0 wasn't searched, since all three traps of one electron that we tested gave it to the band in a larger cell. A formation energy has the Fermi level at the same method's conduction edge, counts F from ½F₂ and O from ½O₂ at rest, and has Kumagai and Oba's correction for a charge's images. A level (q/q′) is the Fermi level at which those charges' lowest forms tie. Unless they say otherwise, levels are counted from the same method's conduction edge in the perfect cell, with its atoms at rest, so a positive one is in the band. The valence edge is that cell's highest filled level, and a level under it means that the holes would rather be in the band. Two charges' forms may lie at different places, and what is calculated from both then includes the energy of that move. The edges are from a 2×2×2 mesh through Γ. Electrons that spread over more than a quarter of the atoms are the band's, and give no value. Atoms' charges and spins, lengths and harmonic wavenumbers are r²SCAN's, the last with all but the defect's own atoms held. A free energy adds the ideal gases, those atoms' modes and an O₂'s spin states, less the chosen O's three modes for each O of the film that those atoms include or replace, and no other change in the film's vibrations or edges. To see whether the glass itself had relaxed, each of r²SCAN's forms was undone and relaxed, which can miss a gain. A form one hop away wasn't, and may include one. It's the end of a hop that was recorded, and others may end lower. In, Ga and Zn count as bonded to O, F or N within 2.65, 2.35 and 2.5 Å, and to Cl within 0.35 more. Two anions are bonded within 2.1 Å, or 2.3 with Cl. A metal's count of O leaves out an added O₂. Its bond to O is broken or made if it passes that length by 0.15 Å on both sides. Coordinates are in Å from the middle of the defect's anions, or from the O that has most of a lone hole, as are a form's distances to the chosen site and to other forms. The film's change leaves out any atom that is added or taken out, with its bonds.", "film's_making": "The film is modelled by 7 cubic, periodic and stoichiometric cells of 174 atoms, with no surface and no hydrogen of their own. A learned potential cooled each from a melt, at 30 K/ps from 1,900 to 700 K, at no pressure. Most compositions were cooled more slowly, but those like this one then tend to crystallise. 1 more of this film's cells was dropped for beginning to crystallise. r²SCAN relaxed the cells to zero pressure, though a cube keeps a shear stress of about 1 GPa, and aged them: it put a vacancy (neutral, and +2) or a proton at each O, or a hydride beside each metal atom, relaxed, undid that and relaxed again, and kept any form that was over 0.04 eV lower with no O–O or metal–metal bond. A wider search can still find lower ones. A sputtered or ALD film isn't made so, and its structure may differ.", "known_errors": "At 30 sites of ten such defects in three compositions, r²SCAN's search was repeated with up to twice the starts and other random shakes. Of their 55 forms, 51 kept their energy within 0.05 eV. The other four differed by 0.3 to 0.5 eV (20 to 35% of r²SCAN's mean gap), two each way, so a search can miss a lower form. The two that fell were among the five traps beside F or Cl, so the level (+1/−1) may well be too high, there by 0.15 eV. In cells four times as large, relaxed again in r²SCAN at the lower cutoff and with no new search, 55 formation energies moved by 0.13 eV, and 39 levels by 0.12 (root mean squares; both about 9% of that gap). Those of charged added O, of two holes and of two trapped electrons moved by up to 0.5. At the same structures, 16 r²SCAN levels differed in VASP by 0.04 eV, and 47 formation energies by 0.08 (root mean squares; 3 and 6% of that gap). From each method's conduction edge, 27 two-electron levels of added O, and of N, F or Cl in an O's place, lay on average 0.60 eV higher in r²SCAN than in the RPA with G₀W₀'s edge, and 0.42 higher in HSE06 (20 and 14% of G₀W₀'s gap). DD-PBE0's and HISS's differed from the RPA's by 2 and 4% of it (root mean squares).", "lab_check": "No energy or level of this defect in an amorphous film was compared with a measurement, so those and their trends with composition are unchecked. In crystals, the enthalpies of making ZnF₂ and GaF₃ from their metals' oxides and F₂, with O₂ given off, were compared with measured ones, at 298 K and with r²SCAN's harmonic modes. HSE06's were 2.5% off (0.05 eV for each F; a root mean square), within our bar of 0.2 eV, r²SCAN's and DD-PBE0's 3%, and HISS's 6%. In crystalline In₂O₃ and ZnO, r²SCAN's search found no form that traps further electrons. That agrees with measured films of In₂O₃ and (Mg,Zn)O, in which F is a shallow donor, though most of their F gives no carrier. HSE06's gap of amorphous InGaZnO₄ is 21% under measured ones, and DD-PBE0's and HISS's are 8 to 9% over.", "cell": {"atoms": "In60 Zn12 O102", "side_Å": 13.24, "film's_density_g/cm³": 6.63}, "site": "cell 5, site 143 (In2Zn2), an O that was chosen at random, apart from its cell's others", "that_O_in_the_perfect_film": {"its_metals_(and_how_many_O_each_has)": "Zn at 1.97 Å (4 O), Zn at 2.01 Å (4 O), In at 2.16 Å (5 O), In at 2.18 Å (6 O)", "Bader_charge_e": -1.29, "electron's_potential_energy_over_the_mean_at_O_eV": -0.07, "atoms_within_3.5_Å_of_it_xyz": "O 0.00 0.00 0.00; Zn 1.49 0.85 0.96; Zn -0.54 1.19 -1.53; In -1.31 -1.22 1.22; In 0.95 -1.58 -1.16; O 0.30 -0.01 -2.77; O -0.51 -2.78 0.03; O 0.64 2.17 2.06; O -0.31 -0.74 2.97; O 2.82 -0.66 -1.27; O -2.44 1.69 -1.44; O 2.64 -0.51 1.92; O -2.30 -1.50 -1.95; O 2.75 1.97 -0.31; O -3.31 -0.30 1.06"}, "cell's_gap_eV": {"r²SCAN": 0.74, "HSE06": 1.79, "DD-PBE0": 2.41, "HISS": 2.68, "HSE06, relaxed": 1.85}, "calculated_static_permittivity_in_the_correction": 15.4, "charges": [{"charge": "+1", "starting_structures": "26", "it_is": "a fluoride ion", "its_anions": [{"atom": "F", "its_metals_(and_how_many_O_each_has)": "Zn at 2.13 Å (3 O), In at 2.26 Å (4 O), In at 2.29 Å (5 O)", "Bader_charge_e": -0.81}], "from_the_chosen_site_Å": 0.06, "film's_change": {"furthest_move": "O by 0.89 Å", "move_over_0.5_Å": "1 O and 2 Zn", "bonds_broken": "1 Zn–O", "bonds_made": "1 In–O"}, "atoms_within_3.5_Å_xyz": "F 0.00 0.00 0.00; Zn 1.75 0.87 0.83; In -1.30 -1.35 1.25; In 0.97 -1.65 -1.27; Zn -0.59 1.37 -2.07; O -0.47 -2.74 -0.04; O 0.32 -0.09 -2.77; O 2.67 -0.49 -1.09; O 0.71 2.09 1.93; O -0.32 -0.76 2.93; O 2.58 -0.63 1.85; O -2.43 1.68 -1.49; O -3.18 -0.35 0.98; O -2.29 -1.51 -2.02", "its_own_atoms'_wavenumbers_cm⁻¹": [294, 278, 210], "formation_energy_eV": {"r²SCAN": -1.65, "HSE06": -1.49, "DD-PBE0": -1.21, "HISS": -1.13, "HSE06, relaxed": -1.45}, "of_which_the_images'_correction_in_r²SCAN_eV": 0.1, "to_add_for_a_free_energy_eV": {"against": "1 bar of F₂ and 0.2 bar of O₂", "100 °C": -0.07}}, {"charge": "−1", "starting_structures": "50, of which 31 shared their charge with a band, or had no bond to hold it", "it_is": "a fluoride ion, with two electrons trapped near it", "its_anions": [{"atom": "F", "its_metals_(and_how_many_O_each_has)": "Zn at 2.12 Å (2 O), Zn at 2.16 Å (4 O), In at 2.39 Å (4 O), In at 2.45 Å (5 O)", "Bader_charge_e": -0.81}], "trapped_electrons": {"of_the_highest_filled_level": "In with 3 O has 20% (and gains 0.71 e), Zn with 2 O has 18% (and gains 0.37 e)", "closest_of_those_metals": "In–Zn at 2.64 Å, against 3.38 in the perfect film"}, "from_the_chosen_site_Å": 0.35, "film's_change": {"furthest_move": "O by 1.79 Å", "move_over_0.5_Å": "6 O, 2 Zn and 1 In", "bonds_broken": "3 In–O and 2 Zn–O", "bonds_made": "7 In–O and 2 Zn–O"}, "atoms_within_3.5_Å_xyz": "F 0.00 0.00 0.00; Zn -0.74 1.03 -1.70; Zn 1.68 0.72 1.16; In -1.40 -1.44 1.30; In 1.27 -1.88 -0.93; O 2.67 -0.50 -0.19; O -0.14 -2.84 0.36; O -2.35 -1.56 -0.58; O -0.34 -0.69 2.92; O 0.64 2.03 2.17; O -0.21 2.90 -1.33; O -2.54 1.64 -1.11; O 1.90 -0.81 -2.62; O 2.82 2.02 -0.02", "its_own_atoms'_wavenumbers_cm⁻¹": [280, 250, 199], "trapped_electrons'_Kohn–Sham_level_from_the_conduction_edge_eV": {"r²SCAN": -0.36, "HSE06": -0.92, "DD-PBE0": -1.53, "HISS": -1.45, "HSE06, relaxed": -1.03}, "formation_energy_eV": {"r²SCAN": 1.33, "HSE06": 1.15, "DD-PBE0": 0.88, "HISS": 0.82, "HSE06, relaxed": 1.12}, "of_which_the_images'_correction_in_r²SCAN_eV": 0.03, "to_add_for_a_free_energy_eV": {"against": "1 bar of F₂ and 0.2 bar of O₂"}}], "between_the_charges'_forms_in_r²SCAN_Å": {"+1 and −1": 0.4}, "levels_from_the_conduction_edge_eV": {"(+1/−1)": {"r²SCAN": 1.49, "HSE06": 1.32, "DD-PBE0": 1.05, "HISS": 0.98, "HSE06, relaxed": 1.29}}, "stablest_of_these_charges_at_the_conduction_edge,_before_any_hop": {"r²SCAN": "+1", "HSE06": "+1", "DD-PBE0": "+1", "HISS": "+1", "HSE06, relaxed": "+1"}, "those_methods_agree_on_it": true, "formation_energy_of_this_site's_bare_vacancy,_before_any_settling_elsewhere,_by_charge_eV": {"+2": {"r²SCAN": 2.61, "HSE06": 2.73, "DD-PBE0": 3.29, "HISS": 3.84, "HSE06, relaxed": 2.79}, "0": {"r²SCAN": 4.13, "HSE06": 4.01, "DD-PBE0": 4.01, "HISS": 4.63, "HSE06, relaxed": 4.01}}, "energy_of_filling_it_from_½F₂,_with_electrons_at_the_conduction_edge_eV": {"from charge 0 to +1": {"r²SCAN": -5.78, "HSE06": -5.5, "DD-PBE0": -5.23, "HISS": -5.77, "HSE06, relaxed": -5.46}, "from charge +2 to +1": {"r²SCAN": -4.26, "HSE06": -4.22, "DD-PBE0": -4.51, "HISS": -4.97, "HSE06, relaxed": -4.24}}, "if_it_parts_into_that_vacancy_and_a_distant_ion": {"added_ions_compared_in_this_cell": 2, "formation_energy_of_the_lowest_at_−1_eV": {"r²SCAN": -3.19, "HSE06": -3.09, "DD-PBE0": -3.37, "HISS": -3.76, "HSE06, relaxed": -3.11}, "its_sum_with_the_neutral_vacancy's_eV": {"r²SCAN": 0.93, "HSE06": 0.92, "DD-PBE0": 0.64, "HISS": 0.88, "HSE06, relaxed": 0.9}, "that_sum_over_the_searched_form_at_−1_eV": {"r²SCAN": -0.4, "HSE06": -0.23, "DD-PBE0": -0.24, "HISS": 0.05, "HSE06, relaxed": -0.22}, "level_(+1/−1)_with_that_sum,_from_the_conduction_edge_eV": {"r²SCAN": 1.29, "HSE06": 1.21, "DD-PBE0": 0.93, "HISS": 1.0, "HSE06, relaxed": 1.17}, "note": "The bare vacancy is shallow in r²SCAN, so the band may take its electrons."}, "notes": ["At charge +1, this is the form into which it settled while its hops were searched, 0.05 eV under the first search's lowest in r²SCAN. ", "At charge −1, in r²SCAN, the highest filled level lies within 0.55 eV of the conduction edge, so in a larger cell the band may take its electrons.", "In r²SCAN, HSE06, DD-PBE0, HISS and relaxed HSE06 it's a shallow donor here, unless the ion can leave its site behind, and this form at −1 is at most metastable."], "note_on_the_runs": "A run of rough relaxations has up to four, with the time of all and the steps of the longest.", "run_times": ["rough r²SCAN relaxations of a search, in our DFT code, 32 runs (174 atoms): 98 to 2,069 s each on 4 vCPUs (AMD EPYC, Intel Xeon).", "relaxations with a learned potential, and not DFT (174 atoms): 6 s on one shared H100.", "r²SCAN relaxation and single point, in our DFT code, 5 runs (174 atoms): 217 to 610 s each on 8 vCPUs (AMD EPYC, Intel Xeon).", "single points in HSE06, DD-PBE0, HISS, with the search for lower states, in our DFT code, 3 runs (174 atoms): 40 to 53 s each on one H100.", "HSE06 relaxation and single point, in our DFT code, 3 runs (174 atoms): 23 to 24 s each on one H100.", "r²SCAN force constants by finite differences, in our DFT code, 4 runs (174 atoms): 167 to 444 s each on 8 vCPUs (AMD EPYC, Intel Xeon).", "the molecule F₂ in each method, with its modes, in our DFT code (2 atoms): 262 s on 8 vCPUs (AMD EPYC 9755).", "the molecule O₂ in each method, in our DFT code (2 atoms): 76 s on one H200.", "rough r²SCAN relaxations of a search, in our DFT code (174 atoms): 108 s on 8 vCPUs (AMD EPYC).", "single points in HSE06, DD-PBE0, HISS, with the search for lower states, in our DFT code (174 atoms): 54 s on one H200.", "HSE06 relaxation and single point, in our DFT code (174 atoms): 20 s on one H200.", "single points in r²SCAN, HSE06, DD-PBE0, HISS, with the search for lower states, in our DFT code (174 atoms): 153 s on one H200.", "single points in HSE06, with the search for lower states, in our DFT code (174 atoms): 43 s on one H200."]}